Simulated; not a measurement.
{"material": "TiAl on β-Ga₂O₃(100)", "family": "contacts to zinc oxide and gallium oxide", "design": {"semiconductor": "beta-Ga2O3", "face": "(100)", "contact": "TiAl"}, "name": "TiAl on β-Ga₂O₃(100)", "semiconductor": "beta-Ga2O3", "semiconductor_face": "(100)", "contact": "TiAl", "contact_structure": "L1₀", "contact_space_group": "P4/mmm", "spin": "none, so any magnetic order is left out", "terminating_element": null, "segregated_element": null, "method": "Periodic cells of alternating semiconductor and contact, each with two interfaces and its own orientation of the contact, which takes the strain. The learned potential PET-MAD chose each cell's endings and arrangement. The DFT code then relaxed all but the semiconductor's middle in r²SCAN (PAW, 480 eV). A barrier joins r²SCAN's Fermi level to the bulk's HSE06 band edges through the electrostatic potential in that middle. It and the interface energy are means of the cell's two interfaces. The interface energy is against the bulk semiconductor and the strained contact, whose strain energy is the learned potential's, at the chemical potentials given, which are in the middle of any range that is left free, and against the pure element for any added atoms. That with no reservoir has each cell at the potentials that favour it least, of those that the two crystals allow. A relaxation has settled once its forces are under 0.12 eV/Å and the next step promises under 0.03 eV, or once they are under 0.35 eV/Å and two steps have gained under 0.03 eV.", "check_against_measurements": {"summary": "This method failed its comparison with measurements on such contacts. Against published electron barriers of 28 contacts on ZnO and β-Ga₂O₃, it was 0.57 eV off (root mean square), and 0.28 eV too low on average. The difference between two contacts was 0.75 eV off, which is worse than the 0.25 eV of predicting none, as it makes barriers vary with the metal far more than measured ones do. Compounds and interface energies are unchecked. That comparison came before the search was made to favour stoichiometric faces, and a rerun of most of its cases was still worse than predicting none. The calculated gaps of ZnO and β-Ga₂O₃ are only 2.50 and 4.19 eV, against a measured 3.35 (as quoted in Allen's thesis, University of Canterbury, 2008) and 4.88 (as quoted by Mock et al., Physical Review B 96, 245205, 2017), so hole barriers are probably too low. So these values are this method's, and aren't known to be a real contact's.", "properties": {}}, "notes": ["every interface is clean and at 0 K; the search lets the outer 3 to 4 Å of each crystal mix, which for a reactive metal can take up most or all of the contact, as that may be only 11 Å thick", "the search is short and can miss the lowest arrangement, and the barriers have no image lowering or band bending", "the k-mesh is shifted to leave out the zone's centre, so states at a band's very edge aren't sampled; a negative barrier means that the Fermi level lies in the band, and its size is rough", "in choosing the cells, any more or less O than a stoichiometric face has was priced at whichever end of the semiconductor's range of chemical potentials favours it least"], "caution": "Some of these results are doubtful; see the notes after them.", "electron_barrier_eV": 0.03, "hole_barrier_eV": 4.16, "hse06_band_gap_eV": 4.19, "interface_energy_J_per_m2": -1.63, "interface_energy_with_no_reservoir_J_per_m2": -0.27, "values_are": "means over the cells", "cells_without_a_result": 0, "barrier_standard_error_eV": 0.14, "barrier_standard_error_is": "from the 0.27 eV by which such a contact's cells usually scatter", "chemical_potentials_against_the_elements_eV": {"Ga": -2.61, "O": -1.74, "Ti": -0.45, "Al": -0.45}, "cells": [{"contact_face": "(110)", "contact_strains_percent": [-1.9, -5.5], "area_angstrom2": 52.9, "formula": "Al20Ga53O84Ti28", "electron_barrier_eV": 0.03, "hole_barrier_eV": 4.16, "interface_energy_J_per_m2": -2.35, "rough_electron_barriers_at_the_semiconductors_upper_and_lower_faces_from_the_field_in_its_middle_eV": [-0.17, 0.22], "k_mesh": [4, 4, 1], "largest_force_eV_per_angstrom": 0.08, "relaxation_settled": true, "thickest_mixed_layer_angstrom": 3.0, "contact_atoms": 48, "contact_atoms_over_3.6_angstrom_from_the_semiconductors": 16, "structure_from_the_learned_potential": {"lattice_angstrom": [[3.038, 5.808, 0.0], [-6.077, 5.808, 0.0], [-0.927, -1.514, 41.803]], "species": ["Ti", "Ti", "Ti", "Ti", "Ti", "Al", "Al", "Al", "Al", "Al", "O", "Ga", "Ti", "Ti", "Ti", "Ga", "O", "Ti", "Ti", "O", "O", "Ti", "O", "O", "O", "O", "O", "O", "O", "O", "Ga", "Ga", "Ga", "Ga", "Ga", "Ga", "O", "O", "O", "O", "O", "O", "Ga", "Ga", "Ga", "Ga", "Ga", "Ga", "O", "O", "O", "O", "O", "O", "O", "O", "O", "O", "O", "O", "Ga", "Ga", "Ga", "Ga", "Ga", "Ga", "O", "O", "O", "O", "O", "O", "Ga", "Ga", "Ga", "Ga", "Ga", "Ga", "O", "O", "O", "O", "O", "O", "O", "O", "O", "O", "O", "O", "Ga", "Ga", "Ga", "Ga", "Ga", "Ga", "O", "O", "O", "O", "O", "O", "Ga", "Ga", "Ga", "Ga", "Ga", "Ga", "O", "O", "O", "O", "O", "O", "O", "O", "O", "O", "O", "O", "Ga", "Ga", "Ga", "Ga", "Ga", "Ga", "O", "O", "O", "O", "O", "O", "Ga", "Ga", "Ga", "Ga", "Ga", "Ga", "O", "O", "O", "O", "O", "O", "O", "O", "O", "O", "Ti", "O", "Ti", "O", "Ti", "Ti", "Ti", "Ti", "Ti", "Ga", "Ga", "Ga", "Al", "Al", "Al", "Al", "Al", "Ti", "Ti", "Ti", "Ti", "Ti", "Al", "Al", "Al", "Al", "Al", "Ti", "Ti", "Ti", "Ti", "Ti", "Al", "Al", "Al", "Al", "Al"], "cartesian_positions_angstrom": [[-0.458, 2.86, -18.043], [1.962, 3.962, -18.026], [-2.404, 6.321, -17.98], [-4.779, 5.081, -17.895], [0.112, 7.538, -17.862], [-0.283, 5.099, -16.7], [-4.369, 7.424, -16.534], [2.253, 6.517, -16.527], [-1.89, 8.568, -16.376], [-2.571, 4.082, -16.227], [0.462, 6.57, -16.068], [-3.676, 10.01, -15.458], [-0.051, 2.988, -15.082], [0.037, 7.725, -14.513], [-2.895, 7.24, -14.094], [-0.116, 0.632, -13.929], [-1.13, 6.356, -13.827], [-1.555, 9.949, -13.517], [-1.75, 4.565, -13.283], [-0.004, 3.764, -13.291], [-3.416, 5.616, -13.207], [1.766, 4.275, -12.97], [-2.99, 3.007, -12.883], [-2.995, 8.682, -12.8], [-1.476, 4.26, -11.129], [-1.562, 10.005, -11.104], [1.483, 4.299, -11.028], [-1.485, 1.646, -10.967], [-4.598, 7.482, -10.945], [-1.482, 7.364, -10.936], [-0.011, 8.628, -10.89], [-2.968, 8.542, -10.769], [-0.024, 2.869, -10.719], [-4.572, 5.791, -10.118], [-1.513, 5.774, -10.009], [1.526, 5.885, -9.984], [-3.067, 5.822, -9.054], [0.025, 0.025, -9.02], [0.004, 5.814, -8.992], [-3.027, 2.931, -8.95], [-3.037, 8.734, -8.895], [-0.008, 2.951, -8.855], [-1.496, 8.741, -7.863], [-1.548, 2.935, -7.827], [1.529, 2.932, -7.821], [-3.047, 5.758, -7.052], [-3.027, 11.55, -7.04], [-0.002, 5.744, -7.025], [-4.549, 4.536, -6.995], [-1.534, 4.552, -6.997], [1.528, 4.547, -6.985], [-1.516, 7.149, -6.918], [1.516, 7.143, -6.909], [-4.555, 7.142, -6.904], [-3.036, 5.964, -5.071], [0.002, 0.155, -5.07], [-0.002, 5.963, -5.066], [-3.038, 8.578, -4.931], [0.0, 2.77, -4.931], [0.0, 8.578, -4.931], [-1.519, 7.369, -4.864], [-4.557, 7.369, -4.864], [-1.519, 1.561, -4.864], [-3.038, 4.38, -4.054], [-3.038, 10.188, -4.054], [0.0, 4.38, -4.054], [-1.519, 4.423, -3.02], [-4.557, 4.423, -3.02], [1.519, 4.423, -3.02], [-1.519, 7.234, -2.931], [-4.557, 7.234, -2.931], [1.519, 7.234, -2.931], [0.0, 7.276, -1.897], [-3.038, 7.276, -1.897], [0.0, 1.469, -1.897], [-1.519, 4.288, -1.087], [-1.519, 10.096, -1.087], [1.519, 4.288, -1.087], [0.0, 3.079, -1.02], [-3.038, 3.079, -1.02], [-3.038, 8.886, -1.02], [0.0, 5.69, -0.913], [-3.038, 5.69, -0.913], [-3.038, 11.498, -0.913], [-1.519, 4.504, 0.913], [-4.557, 4.504, 0.913], [1.519, 4.504, 0.913], [-1.519, 7.116, 1.02], [-4.557, 7.116, 1.02], [1.519, 7.116, 1.02], [0.0, 5.907, 1.087], [-3.038, 5.907, 1.087], [0.0, 0.099, 1.087], [-1.519, 2.918, 1.897], [-1.519, 8.726, 1.897], [1.519, 2.918, 1.897], [0.0, 2.961, 2.931], [-3.038, 2.961, 2.931], [-3.038, 8.769, 2.931], [0.0, 5.772, 3.02], [-3.038, 5.772, 3.02], [-3.038, 11.58, 3.02], [1.519, 5.814, 4.054], [-1.519, 5.814, 4.054], [-4.557, 5.814, 4.054], [0.0, 2.826, 4.864], [0.0, 8.634, 4.864], [-3.038, 8.634, 4.864], [-4.557, 7.424, 4.931], [-1.519, 1.616, 4.931], [-1.519, 7.424, 4.931], [1.521, 4.235, 5.079], [-1.52, 4.234, 5.079], [-1.519, 10.044, 5.082], [-3.04, 3.047, 6.916], [-3.033, 8.853, 6.921], [-0.004, 3.05, 6.917], [-0.006, 5.647, 7.015], [-3.039, 5.652, 7.025], [-3.036, 11.452, 7.029], [1.518, 4.445, 7.037], [-1.526, 4.445, 7.044], [-4.555, 4.443, 7.047], [0.004, 7.263, 7.85], [-0.001, 1.461, 7.853], [-3.04, 7.267, 7.868], [-4.563, 7.266, 8.926], [1.515, 7.268, 8.922], [-1.509, 7.291, 8.934], [1.518, 4.348, 9.01], [-1.534, 4.357, 9.034], [-1.509, 10.148, 9.046], [-3.045, 10.228, 10.016], [-0.002, 4.306, 10.019], [-3.035, 4.374, 10.073], [-1.498, 7.252, 10.811], [-4.601, 7.32, 10.83], [-1.488, 1.487, 10.826], [-0.014, 2.717, 10.961], [-3.068, 8.613, 10.974], [-3.068, 5.998, 11.022], [0.052, 5.913, 11.032], [0.042, 8.562, 11.059], [-0.034, 0.142, 11.123], [-1.593, 4.401, 12.774], [-1.523, 7.33, 12.781], [-4.5, 4.4, 12.832], [-4.485, 7.274, 12.956], [-2.929, 8.812, 13.01], [1.567, 4.243, 13.049], [0.065, 5.402, 13.064], [1.352, 7.069, 13.127], [-3.004, 5.806, 13.199], [-2.985, 3.068, 13.218], [-2.964, 11.536, 13.313], [1.013, 2.512, 14.623], [1.498, 7.165, 15.135], [-0.884, 6.043, 15.352], [-3.2, 4.706, 15.496], [-2.791, 9.414, 15.516], [-5.464, 6.057, 16.335], [-3.023, 7.098, 16.53], [1.252, 4.843, 16.576], [-1.067, 3.579, 16.59], [-0.503, 8.282, 16.633], [1.015, 2.464, 17.949], [-0.864, 5.985, 18.043], [1.612, 7.106, 18.088], [-2.628, 9.451, 18.11], [-3.285, 4.824, 18.126], [-0.521, 8.282, 19.52], [-5.397, 5.974, 19.511], [-1.125, 3.64, 19.467], [-2.964, 7.138, 19.513], [1.291, 4.79, 19.476], [1.605, 7.123, 20.944], [-3.268, 4.801, 20.941], [0.98, 2.49, 20.913], [-0.826, 5.963, 20.931], [-2.662, 9.44, 20.982], [-0.522, 8.288, 22.4], [-5.385, 5.937, 22.382], [-1.136, 3.687, 22.379], [-2.943, 7.1, 22.386], [1.282, 4.808, 22.411]]}, "structure_relaxed_in_r2scan": {"lattice_angstrom": [[3.038, 5.808, 0.0], [-6.077, 5.808, 0.0], [-0.86, -1.431, 41.757]], "species": ["Ti", "Ti", "Ti", "Ti", "Ti", "Al", "Al", "Al", "Al", "Al", "O", "Ga", "Ti", "Ti", "Ti", "Ga", "O", "Ti", "Ti", "O", "O", "Ti", "O", "O", "O", "O", "O", "O", "O", "O", "Ga", "Ga", "Ga", "Ga", "Ga", "Ga", "O", "O", "O", "O", "O", "O", "Ga", "Ga", "Ga", "Ga", "Ga", "Ga", "O", "O", "O", "O", "O", "O", "O", "O", "O", "O", "O", "O", "Ga", "Ga", "Ga", "Ga", "Ga", "Ga", "O", "O", "O", "O", "O", "O", "Ga", "Ga", "Ga", "Ga", "Ga", "Ga", "O", "O", "O", "O", "O", "O", "O", "O", "O", "O", "O", "O", "Ga", "Ga", "Ga", "Ga", "Ga", "Ga", "O", "O", "O", "O", "O", "O", "Ga", "Ga", "Ga", "Ga", "Ga", "Ga", "O", "O", "O", "O", "O", "O", "O", "O", "O", "O", "O", "O", "Ga", "Ga", "Ga", "Ga", "Ga", "Ga", "O", "O", "O", "O", "O", "O", "Ga", "Ga", "Ga", "Ga", "Ga", "Ga", "O", "O", "O", "O", "O", "O", "O", "O", "O", "O", "Ti", "O", "Ti", "O", "Ti", "Ti", "Ti", "Ti", "Ti", "Ga", "Ga", "Ga", "Al", "Al", "Al", "Al", "Al", "Ti", "Ti", "Ti", "Ti", "Ti", "Al", "Al", "Al", "Al", "Al", "Ti", "Ti", "Ti", "Ti", "Ti", "Al", "Al", "Al", "Al", "Al"], "cartesian_positions_angstrom": [[-0.486, 2.858, -18.022], [1.94, 3.921, -18.034], [-2.464, 6.321, -17.976], [-4.828, 5.061, -17.902], [0.077, 7.552, -17.809], [-0.363, 5.112, -16.69], [-4.405, 7.418, -16.516], [2.231, 6.506, -16.5], [-1.923, 8.536, -16.389], [-2.635, 4.09, -16.209], [0.481, 6.51, -16.046], [-3.665, 9.976, -15.464], [-0.068, 3.011, -15.027], [-0.014, 7.785, -14.544], [-2.926, 7.284, -14.083], [-0.203, 0.662, -13.892], [-1.182, 6.388, -13.875], [-1.532, 9.937, -13.594], [-1.799, 4.577, -13.344], [-0.03, 3.818, -13.257], [-3.464, 5.639, -13.222], [1.772, 4.273, -13.014], [-3.009, 3.014, -12.849], [-2.945, 8.702, -12.754], [-1.486, 4.269, -11.076], [-1.539, 10.007, -10.985], [1.485, 4.276, -10.994], [-1.473, 1.673, -10.9], [-4.586, 7.496, -10.878], [-1.476, 7.385, -10.864], [-0.003, 8.659, -10.892], [-2.96, 8.587, -10.762], [-0.014, 2.907, -10.714], [-4.563, 5.812, -10.077], [-1.506, 5.785, -9.989], [1.534, 5.878, -9.998], [-3.052, 5.832, -8.996], [0.017, 0.031, -8.98], [0.02, 5.813, -8.962], [-3.017, 2.931, -8.903], [-3.036, 8.735, -8.854], [-0.001, 2.959, -8.822], [-1.491, 8.747, -7.859], [-1.538, 2.938, -7.818], [1.532, 2.94, -7.811], [-3.04, 5.752, -7.049], [-3.026, 11.546, -7.04], [0.005, 5.742, -7.026], [-4.546, 4.534, -6.948], [-1.525, 4.547, -6.942], [1.531, 4.541, -6.925], [-1.512, 7.153, -6.878], [1.52, 7.147, -6.866], [-4.554, 7.146, -6.866], [-3.035, 5.972, -5.035], [0.004, 0.163, -5.033], [-0.0, 5.971, -5.031], [-3.038, 8.578, -4.931], [0.0, 2.77, -4.931], [0.0, 8.578, -4.931], [-1.519, 7.369, -4.864], [-4.557, 7.369, -4.864], [-1.519, 1.561, -4.864], [-3.038, 4.38, -4.054], [-3.038, 10.188, -4.054], [0.0, 4.38, -4.054], [-1.519, 4.423, -3.02], [-4.557, 4.423, -3.02], [1.519, 4.423, -3.02], [-1.519, 7.234, -2.931], [-4.557, 7.234, -2.931], [1.519, 7.234, -2.931], [0.0, 7.276, -1.897], [-3.038, 7.276, -1.897], [0.0, 1.469, -1.897], [-1.519, 4.288, -1.087], [-1.519, 10.096, -1.087], [1.519, 4.288, -1.087], [0.0, 3.079, -1.02], [-3.038, 3.079, -1.02], [-3.038, 8.886, -1.02], [0.0, 5.69, -0.913], [-3.038, 5.69, -0.913], [-3.038, 11.498, -0.913], [-1.519, 4.504, 0.913], [-4.557, 4.504, 0.913], [1.519, 4.504, 0.913], [-1.519, 7.116, 1.02], [-4.557, 7.116, 1.02], [1.519, 7.116, 1.02], [0.0, 5.907, 1.087], [-3.038, 5.907, 1.087], [0.0, 0.099, 1.087], [-1.519, 2.918, 1.897], [-1.519, 8.726, 1.897], [1.519, 2.918, 1.897], [0.0, 2.961, 2.931], [-3.038, 2.961, 2.931], [-3.038, 8.769, 2.931], [0.0, 5.772, 3.02], [-3.038, 5.772, 3.02], [-3.038, 11.58, 3.02], [1.519, 5.814, 4.054], [-1.519, 5.814, 4.054], [-4.557, 5.814, 4.054], [0.0, 2.826, 4.864], [0.0, 8.634, 4.864], [-3.038, 8.634, 4.864], [-4.557, 7.424, 4.931], [-1.519, 1.616, 4.931], [-1.519, 7.424, 4.931], [1.518, 4.225, 5.044], [-1.521, 4.225, 5.042], [-1.521, 10.034, 5.046], [-3.039, 3.034, 6.877], [-3.038, 8.84, 6.881], [-0.007, 3.035, 6.882], [-0.005, 5.642, 6.965], [-3.043, 5.647, 6.968], [-3.039, 11.451, 6.976], [1.518, 4.439, 7.042], [-1.527, 4.441, 7.047], [-4.558, 4.438, 7.054], [0.012, 7.249, 7.845], [-0.012, 1.445, 7.858], [-3.05, 7.25, 7.856], [-4.569, 7.249, 8.89], [1.512, 7.238, 8.904], [-1.513, 7.272, 8.879], [1.52, 4.328, 8.979], [-1.544, 4.338, 8.992], [-1.514, 10.132, 9.007], [-3.043, 10.192, 10.017], [-0.012, 4.279, 10.002], [-3.042, 4.34, 10.07], [-1.501, 7.226, 10.778], [-4.605, 7.291, 10.837], [-1.496, 1.437, 10.875], [-0.022, 2.679, 10.89], [-3.068, 8.574, 10.927], [-3.075, 5.99, 10.933], [0.039, 5.876, 10.976], [0.033, 8.51, 10.973], [-0.034, 0.109, 11.079], [-1.659, 4.406, 12.628], [-1.513, 7.282, 12.712], [-4.485, 4.348, 12.654], [-4.487, 7.22, 12.888], [-2.932, 8.76, 13.021], [1.526, 4.161, 12.988], [0.032, 5.373, 13.066], [1.346, 7.028, 12.996], [-3.012, 5.762, 13.129], [-2.997, 3.018, 13.164], [-2.982, 11.431, 13.322], [0.99, 2.573, 14.488], [1.472, 7.177, 15.059], [-0.987, 6.06, 15.314], [-3.351, 4.725, 15.412], [-2.762, 9.491, 15.464], [-5.469, 6.14, 16.311], [-3.026, 7.192, 16.456], [1.26, 4.891, 16.482], [-1.056, 3.627, 16.42], [-0.495, 8.321, 16.565], [1.029, 2.55, 17.878], [-0.826, 6.036, 17.987], [1.623, 7.177, 18.027], [-2.601, 9.524, 18.068], [-3.247, 4.916, 18.039], [-0.49, 8.358, 19.462], [-5.365, 6.05, 19.457], [-1.095, 3.708, 19.418], [-2.932, 7.214, 19.459], [1.327, 4.861, 19.444], [1.643, 7.189, 20.908], [-3.241, 4.897, 20.862], [1.025, 2.562, 20.872], [-0.791, 6.037, 20.895], [-2.615, 9.512, 20.919], [-0.487, 8.368, 22.342], [-5.366, 6.014, 22.329], [-1.101, 3.756, 22.34], [-2.9, 7.177, 22.326], [1.315, 4.882, 22.385]]}}, {"contact_face": "(001)", "contact_strains_percent": [1.9, -2.6], "area_angstrom2": 70.6, "formula": "Al27Ga73O114Ti37", "electron_barrier_eV": 0.04, "hole_barrier_eV": 4.14, "interface_energy_J_per_m2": -1.62, "k_mesh": [4, 4, 1], "largest_force_eV_per_angstrom": 0.101, "relaxation_settled": true, "thickest_mixed_layer_angstrom": 2.8, "contact_atoms": 64, "contact_atoms_over_3.6_angstrom_from_the_semiconductors": 27, "structure_from_the_learned_potential": {"lattice_angstrom": [[6.077, 5.808, 0.0], [-6.077, 5.808, 0.0], [0.235, -1.797, 42.979]], "species": ["Al", "Al", "Al", "Al", "Al", "Al", "Al", "Al", "Al", "Ga", "Ga", "O", "O", "Ti", "Ti", "Ti", "Ti", "Ti", "Ti", "Ti", "O", "Ti", "O", "O", "Ga", "O", "Ti", "Ga", "Ti", "O", "O", "O", "O", "O", "O", "O", "O", "Ga", "O", "O", "O", "Ga", "Ga", "Ga", "Ga", "Ga", "Ga", "Ga", "O", "O", "O", "O", "O", "O", "O", "O", "Ga", "Ga", "Ga", "Ga", "Ga", "Ga", "Ga", "Ga", "O", "O", "O", "O", "O", "O", "O", "O", "O", "O", "O", "O", "O", "O", "O", "O", "Ga", "Ga", "Ga", "Ga", "Ga", "Ga", "Ga", "Ga", "O", "O", "O", "O", "O", "O", "O", "O", "Ga", "Ga", "Ga", "Ga", "Ga", "Ga", "Ga", "Ga", "O", "O", "O", "O", "O", "O", "O", "O", "O", "O", "O", "O", "O", "O", "O", "O", "Ga", "Ga", "Ga", "Ga", "Ga", "Ga", "Ga", "Ga", "O", "O", "O", "O", "O", "O", "O", "O", "Ga", "Ga", "Ga", "Ga", "Ga", "Ga", "Ga", "Ga", "O", "O", "O", "O", "O", "O", "O", "O", "O", "O", "O", "O", "O", "O", "O", "O", "Ga", "Ga", "Ga", "Ga", "Ga", "Ga", "Ga", "Ga", "O", "O", "O", "O", "O", "O", "O", "O", "Ga", "Ga", "Ga", "Ga", "Ga", "O", "Ga", "Ga", "Ga", "O", "O", "O", "O", "O", "O", "O", "Ga", "O", "O", "Ga", "O", "Ga", "Ti", "Ga", "O", "Ti", "Ti", "O", "Ti", "Ti", "Ti", "Ti", "Ti", "Ti", "O", "O", "O", "O", "Ga", "Al", "Al", "Al", "Al", "Al", "Al", "Al", "Al", "Al", "Ti", "Ti", "Ti", "Ti", "Ti", "Ti", "Ti", "Ti", "Ti", "Al", "Al", "Al", "Al", "Al", "Al", "Al", "Al", "Al", "Ti", "Ti", "Ti", "Ti", "Ti", "Ti", "Ti", "Ti", "Ti"], "cartesian_positions_angstrom": [[-0.88, 9.043, -17.606], [-3.054, 7.119, -17.594], [3.16, 5.055, -17.535], [1.042, 3.276, -17.496], [-0.939, 1.211, -17.473], [-1.034, 5.127, -17.481], [-4.991, 4.994, -17.456], [1.046, 6.986, -17.425], [-2.996, 3.108, -17.343], [-1.319, 7.4, -15.797], [1.162, 1.14, -15.76], [3.483, 4.846, -15.624], [1.012, 3.952, -15.558], [-2.926, 5.147, -15.421], [3.012, 6.851, -15.375], [-0.798, 2.999, -15.329], [0.868, 8.794, -15.27], [5.398, 5.226, -15.142], [0.351, 5.642, -14.915], [2.74, 3.157, -14.892], [-3.034, 5.639, -13.433], [-1.294, 7.523, -13.286], [-0.113, 11.461, -13.291], [-0.462, 2.86, -13.302], [4.611, 7.014, -13.124], [-2.878, 8.656, -13.14], [-4.637, 4.616, -13.081], [1.887, 7.288, -13.086], [-1.574, 4.379, -13.061], [-0.283, 5.85, -13.078], [0.272, 8.687, -13.105], [-3.166, 3.186, -12.597], [-1.486, 7.442, -11.144], [-1.46, 1.55, -11.122], [1.526, 7.386, -11.094], [1.521, 1.651, -11.061], [1.504, 4.223, -11.046], [2.994, 2.982, -10.972], [-1.544, 10.005, -10.976], [-1.44, 4.234, -10.965], [1.392, 10.124, -10.957], [0.086, 2.909, -10.804], [-0.045, 8.805, -10.778], [-3.036, 2.938, -10.746], [1.519, 5.785, -10.065], [-1.491, 5.892, -10.045], [4.562, 5.781, -10.033], [-4.572, 5.942, -10.0], [-3.016, 5.846, -9.051], [3.033, 5.906, -9.045], [0.016, 5.897, -9.033], [-0.018, 0.092, -8.999], [3.037, 2.877, -8.984], [0.005, 8.68, -8.906], [-0.007, 2.894, -8.913], [-3.037, 2.898, -8.905], [-1.551, 8.733, -7.882], [1.544, 2.925, -7.885], [1.511, 8.736, -7.828], [-1.505, 2.93, -7.831], [3.036, 5.754, -7.052], [0.005, 5.757, -7.048], [-3.033, 5.766, -7.046], [-0.004, 11.563, -7.039], [4.55, 4.548, -7.054], [1.524, 4.549, -7.057], [-4.552, 4.558, -7.037], [-1.516, 4.557, -7.03], [-4.547, 7.154, -6.917], [-1.522, 7.153, -6.918], [1.523, 7.148, -6.901], [4.551, 7.151, -6.899], [-3.038, 5.959, -5.079], [0.001, 0.149, -5.082], [0.0, 5.957, -5.083], [3.038, 5.954, -5.082], [-3.038, 8.578, -4.931], [0.0, 2.77, -4.931], [0.0, 8.578, -4.931], [3.038, 8.578, -4.931], [-1.519, 7.369, -4.864], [1.519, 1.561, -4.864], [1.519, 7.369, -4.864], [-1.519, 1.561, -4.864], [-3.038, 4.38, -4.054], [0.0, 10.188, -4.054], [0.0, 4.38, -4.054], [3.038, 4.38, -4.054], [-1.519, 4.423, -3.02], [-4.557, 4.423, -3.02], [1.519, 4.423, -3.02], [4.557, 4.423, -3.02], [-1.519, 7.234, -2.931], [-4.557, 7.234, -2.931], [1.519, 7.234, -2.931], [4.557, 7.234, -2.931], [0.0, 7.276, -1.897], [-3.038, 7.276, -1.897], [3.038, 7.276, -1.897], [0.0, 1.469, -1.897], [-1.519, 4.288, -1.087], [1.519, 10.096, -1.087], [1.519, 4.288, -1.087], [-1.519, 10.096, -1.087], [0.0, 3.079, -1.02], [-3.038, 3.079, -1.02], [3.038, 3.079, -1.02], [0.0, 8.886, -1.02], [0.0, 5.69, -0.913], [-3.038, 5.69, -0.913], [3.038, 5.69, -0.913], [0.0, 11.498, -0.913], [-1.519, 4.504, 0.913], [-4.557, 4.504, 0.913], [1.519, 4.504, 0.913], [4.557, 4.504, 0.913], [-1.519, 7.116, 1.02], [-4.557, 7.116, 1.02], [1.519, 7.116, 1.02], [4.557, 7.116, 1.02], [0.0, 5.907, 1.087], [-3.038, 5.907, 1.087], [3.038, 5.907, 1.087], [0.0, 0.099, 1.087], [-1.519, 2.918, 1.897], [1.519, 8.726, 1.897], [1.519, 2.918, 1.897], [-1.519, 8.726, 1.897], [0.0, 2.961, 2.931], [-3.038, 2.961, 2.931], [3.038, 2.961, 2.931], [0.0, 8.769, 2.931], [0.0, 5.772, 3.02], [-3.038, 5.772, 3.02], [3.038, 5.772, 3.02], [0.0, 11.58, 3.02], [1.519, 5.814, 4.054], [-1.519, 5.814, 4.054], [4.557, 5.814, 4.054], [-4.557, 5.814, 4.054], [0.0, 2.826, 4.864], [3.038, 8.634, 4.864], [-3.038, 8.634, 4.864], [0.0, 8.634, 4.864], [1.519, 1.616, 4.931], [-1.519, 1.616, 4.931], [-1.519, 7.424, 4.931], [1.519, 7.424, 4.931], [1.519, 4.239, 5.08], [-1.52, 4.238, 5.085], [-1.522, 10.049, 5.087], [1.527, 10.048, 5.082], [0.021, 8.866, 6.893], [3.027, 3.042, 6.903], [0.006, 3.028, 6.913], [-3.051, 3.039, 6.92], [0.012, 5.633, 7.041], [0.008, 11.473, 7.036], [-3.059, 5.64, 7.069], [3.035, 5.649, 7.074], [-1.526, 4.438, 7.032], [4.564, 4.456, 7.042], [1.523, 4.426, 7.045], [-4.571, 4.44, 7.06], [0.051, 7.273, 7.823], [-3.048, 7.275, 7.861], [0.008, 1.463, 7.898], [3.039, 7.277, 7.899], [-1.483, 7.355, 8.848], [1.515, 7.341, 8.966], [-1.537, 4.254, 8.964], [4.568, 7.273, 8.969], [1.526, 1.501, 8.992], [-1.502, 10.102, 8.992], [1.519, 4.265, 9.03], [1.461, 10.147, 9.103], [-0.037, 4.371, 9.983], [3.06, 4.412, 10.0], [-3.029, 4.349, 10.016], [-0.056, 10.028, 10.109], [-1.439, 7.184, 10.709], [-2.86, 5.975, 10.848], [-4.372, 7.262, 10.878], [4.478, 7.231, 10.866], [1.492, 7.168, 10.908], [0.009, 5.94, 10.942], [2.985, 5.971, 10.983], [3.009, 8.602, 11.095], [-0.184, 2.85, 11.096], [-2.835, 8.716, 11.131], [5.701, 5.712, 11.204], [-0.054, 8.49, 11.234], [0.205, 3.323, 12.929], [1.579, 7.287, 12.972], [-1.545, 4.3, 13.036], [5.54, 5.39, 13.059], [4.221, 7.245, 13.196], [3.282, 3.449, 13.157], [-2.966, 3.12, 13.172], [-4.308, 6.956, 13.204], [1.485, 9.87, 13.238], [0.017, 8.414, 13.54], [2.516, 6.021, 14.032], [-0.938, 6.841, 14.063], [-0.883, 5.022, 14.772], [-0.728, 1.43, 15.006], [-4.686, 5.128, 15.033], [1.469, 3.441, 15.093], [-2.571, 7.317, 15.134], [-1.485, 10.12, 15.194], [0.277, 9.125, 15.366], [1.134, 5.476, 15.377], [3.692, 6.129, 15.553], [1.303, 1.426, 15.591], [-2.756, 3.274, 15.757], [1.119, 8.995, 17.147], [-2.715, 5.31, 17.257], [3.399, 6.986, 17.261], [1.205, 5.338, 17.259], [-0.678, 3.321, 17.286], [3.329, 3.337, 17.403], [-0.859, 7.15, 17.411], [1.348, 1.394, 17.445], [5.496, 5.293, 17.53], [1.291, 3.365, 19.319], [-2.773, 7.19, 19.399], [-0.766, 5.228, 19.382], [-0.708, 1.394, 19.348], [-4.723, 5.203, 19.362], [-2.759, 3.27, 19.263], [3.326, 5.266, 19.362], [-0.697, 9.098, 19.37], [1.283, 7.153, 19.252], [1.299, 5.25, 21.398], [3.319, 3.335, 21.413], [-0.72, 7.183, 21.407], [-0.749, 3.294, 21.408], [1.289, 1.396, 21.406], [-2.767, 5.218, 21.414], [3.332, 7.171, 21.402], [5.366, 5.251, 21.4], [1.33, 9.075, 21.397], [1.264, 3.334, 23.49], [-2.78, 7.232, 23.453], [-0.741, 5.25, 23.406], [-0.716, 1.364, 23.501], [-4.777, 5.236, 23.436], [-2.758, 3.275, 23.505], [3.346, 5.227, 23.498], [-0.69, 9.119, 23.448], [1.336, 7.126, 23.464]]}, "structure_relaxed_in_r2scan": {"lattice_angstrom": [[6.077, 5.808, 0.0], [-6.077, 5.808, 0.0], [0.245, -1.863, 42.73]], "species": ["Al", "Al", "Al", "Al", "Al", "Al", "Al", "Al", "Al", "Ga", "Ga", "O", "O", "Ti", "Ti", "Ti", "Ti", "Ti", "Ti", "Ti", "O", "Ti", "O", "O", "Ga", "O", "Ti", "Ga", "Ti", "O", "O", "O", "O", "O", "O", "O", "O", "Ga", "O", "O", "O", "Ga", "Ga", "Ga", "Ga", "Ga", "Ga", "Ga", "O", "O", "O", "O", "O", "O", "O", "O", "Ga", "Ga", "Ga", "Ga", "Ga", "Ga", "Ga", "Ga", "O", "O", "O", "O", "O", "O", "O", "O", "O", "O", "O", "O", "O", "O", "O", "O", "Ga", "Ga", "Ga", "Ga", "Ga", "Ga", "Ga", "Ga", "O", "O", "O", "O", "O", "O", "O", "O", "Ga", "Ga", "Ga", "Ga", "Ga", "Ga", "Ga", "Ga", "O", "O", "O", "O", "O", "O", "O", "O", "O", "O", "O", "O", "O", "O", "O", "O", "Ga", "Ga", "Ga", "Ga", "Ga", "Ga", "Ga", "Ga", "O", "O", "O", "O", "O", "O", "O", "O", "Ga", "Ga", "Ga", "Ga", "Ga", "Ga", "Ga", "Ga", "O", "O", "O", "O", "O", "O", "O", "O", "O", "O", "O", "O", "O", "O", "O", "O", "Ga", "Ga", "Ga", "Ga", "Ga", "Ga", "Ga", "Ga", "O", "O", "O", "O", "O", "O", "O", "O", "Ga", "Ga", "Ga", "Ga", "Ga", "O", "Ga", "Ga", "Ga", "O", "O", "O", "O", "O", "O", "O", "Ga", "O", "O", "Ga", "O", "Ga", "Ti", "Ga", "O", "Ti", "Ti", "O", "Ti", "Ti", "Ti", "Ti", "Ti", "Ti", "O", "O", "O", "O", "Ga", "Al", "Al", "Al", "Al", "Al", "Al", "Al", "Al", "Al", "Ti", "Ti", "Ti", "Ti", "Ti", "Ti", "Ti", "Ti", "Ti", "Al", "Al", "Al", "Al", "Al", "Al", "Al", "Al", "Al", "Ti", "Ti", "Ti", "Ti", "Ti", "Ti", "Ti", "Ti", "Ti"], "cartesian_positions_angstrom": [[-0.968, 9.066, -17.43], [-3.048, 7.101, -17.482], [3.135, 5.158, -17.376], [1.064, 3.284, -17.359], [-0.936, 1.28, -17.344], [-1.022, 5.121, -17.387], [-5.027, 5.002, -17.349], [1.032, 7.041, -17.304], [-2.997, 3.155, -17.255], [-1.215, 7.181, -15.769], [1.205, 1.141, -15.672], [3.358, 5.049, -15.441], [1.069, 3.875, -15.473], [-2.931, 5.119, -15.365], [3.049, 7.068, -15.296], [-0.751, 3.016, -15.212], [0.735, 8.83, -15.166], [5.377, 5.326, -15.065], [0.502, 5.577, -14.784], [3.044, 3.136, -15.03], [-2.987, 5.634, -13.39], [-1.319, 7.455, -13.29], [-0.168, 11.423, -13.202], [-0.355, 2.885, -12.992], [4.64, 7.082, -13.082], [-2.843, 8.642, -13.141], [-4.644, 4.626, -13.045], [1.861, 7.373, -13.006], [-1.554, 4.4, -12.995], [-0.229, 5.809, -12.997], [0.246, 8.675, -12.936], [-3.152, 3.191, -12.512], [-1.51, 7.426, -11.092], [-1.504, 1.531, -11.05], [1.531, 7.385, -11.002], [1.536, 1.637, -11.025], [1.52, 4.22, -11.017], [3.002, 2.969, -11.103], [-1.552, 9.998, -10.927], [-1.465, 4.248, -10.875], [1.401, 10.132, -10.884], [0.087, 2.905, -10.927], [-0.052, 8.796, -10.82], [-3.033, 2.954, -10.682], [1.517, 5.767, -10.04], [-1.502, 5.906, -10.005], [4.549, 5.77, -10.009], [-4.58, 5.948, -9.971], [-3.028, 5.854, -8.99], [3.025, 5.881, -8.989], [0.014, 5.889, -8.987], [-0.028, 0.082, -8.954], [3.037, 2.88, -8.965], [-0.005, 8.684, -8.894], [0.001, 2.89, -8.939], [-3.039, 2.894, -8.837], [-1.56, 8.734, -7.895], [1.539, 2.923, -7.918], [1.49, 8.734, -7.822], [-1.474, 2.928, -7.844], [3.034, 5.735, -7.049], [0.004, 5.746, -7.044], [-3.036, 5.755, -7.042], [-0.008, 11.556, -7.032], [4.551, 4.53, -6.989], [1.516, 4.528, -7.002], [-4.56, 4.544, -6.972], [-1.513, 4.541, -6.979], [-4.555, 7.157, -6.882], [-1.522, 7.153, -6.878], [1.517, 7.145, -6.861], [4.557, 7.153, -6.863], [-3.039, 5.966, -5.041], [-0.0, 0.158, -5.039], [-0.001, 5.965, -5.042], [3.036, 5.962, -5.045], [-3.038, 8.578, -4.931], [0.0, 2.77, -4.931], [0.0, 8.578, -4.931], [3.038, 8.578, -4.931], [-1.519, 7.369, -4.864], [1.519, 1.561, -4.864], [1.519, 7.369, -4.864], [-1.519, 1.561, -4.864], [-3.038, 4.38, -4.054], [0.0, 10.188, -4.054], [0.0, 4.38, -4.054], [3.038, 4.38, -4.054], [-1.519, 4.423, -3.02], [-4.557, 4.423, -3.02], [1.519, 4.423, -3.02], [4.557, 4.423, -3.02], [-1.519, 7.234, -2.931], [-4.557, 7.234, -2.931], [1.519, 7.234, -2.931], [4.557, 7.234, -2.931], [0.0, 7.276, -1.897], [-3.038, 7.276, -1.897], [3.038, 7.276, -1.897], [0.0, 1.469, -1.897], [-1.519, 4.288, -1.087], [1.519, 10.096, -1.087], [1.519, 4.288, -1.087], [-1.519, 10.096, -1.087], [0.0, 3.079, -1.02], [-3.038, 3.079, -1.02], [3.038, 3.079, -1.02], [0.0, 8.886, -1.02], [0.0, 5.69, -0.913], [-3.038, 5.69, -0.913], [3.038, 5.69, -0.913], [0.0, 11.498, -0.913], [-1.519, 4.504, 0.913], [-4.557, 4.504, 0.913], [1.519, 4.504, 0.913], [4.557, 4.504, 0.913], [-1.519, 7.116, 1.02], [-4.557, 7.116, 1.02], [1.519, 7.116, 1.02], [4.557, 7.116, 1.02], [0.0, 5.907, 1.087], [-3.038, 5.907, 1.087], [3.038, 5.907, 1.087], [0.0, 0.099, 1.087], [-1.519, 2.918, 1.897], [1.519, 8.726, 1.897], [1.519, 2.918, 1.897], [-1.519, 8.726, 1.897], [0.0, 2.961, 2.931], [-3.038, 2.961, 2.931], [3.038, 2.961, 2.931], [0.0, 8.769, 2.931], [0.0, 5.772, 3.02], [-3.038, 5.772, 3.02], [3.038, 5.772, 3.02], [0.0, 11.58, 3.02], [1.519, 5.814, 4.054], [-1.519, 5.814, 4.054], [4.557, 5.814, 4.054], [-4.557, 5.814, 4.054], [0.0, 2.826, 4.864], [3.038, 8.634, 4.864], [-3.038, 8.634, 4.864], [0.0, 8.634, 4.864], [1.519, 1.616, 4.931], [-1.519, 1.616, 4.931], [-1.519, 7.424, 4.931], [1.519, 7.424, 4.931], [1.52, 4.23, 5.04], [-1.52, 4.229, 5.043], [-1.522, 10.043, 5.048], [1.526, 10.04, 5.042], [0.02, 8.87, 6.851], [3.026, 3.046, 6.86], [0.003, 3.028, 6.876], [-3.046, 3.036, 6.885], [0.014, 5.644, 6.966], [0.006, 11.488, 6.99], [-3.059, 5.65, 6.989], [3.037, 5.668, 7.018], [-1.525, 4.442, 7.024], [4.563, 4.469, 7.038], [1.527, 4.436, 7.046], [-4.571, 4.447, 7.065], [0.056, 7.269, 7.804], [-3.052, 7.269, 7.841], [-0.004, 1.466, 7.908], [3.052, 7.276, 7.92], [-1.485, 7.349, 8.795], [1.511, 7.35, 8.923], [-1.537, 4.285, 8.924], [4.572, 7.283, 8.975], [1.53, 1.502, 8.948], [-1.508, 10.11, 8.949], [1.519, 4.28, 8.991], [1.465, 10.17, 9.052], [-0.037, 4.384, 9.969], [3.059, 4.415, 9.994], [-3.03, 4.351, 10.005], [-0.057, 10.039, 10.076], [-1.435, 7.213, 10.678], [-2.855, 5.994, 10.786], [-4.359, 7.263, 10.863], [4.47, 7.248, 10.948], [1.491, 7.204, 10.936], [0.004, 5.97, 10.878], [2.967, 5.995, 10.906], [2.988, 8.625, 11.054], [-0.186, 2.884, 11.063], [-2.812, 8.701, 11.08], [5.702, 5.699, 11.166], [-0.042, 8.501, 11.156], [0.193, 3.337, 12.913], [1.58, 7.297, 12.95], [-1.547, 4.348, 13.035], [5.542, 5.339, 13.024], [4.288, 7.311, 13.006], [3.229, 3.48, 13.177], [-2.936, 3.148, 13.197], [-4.341, 6.996, 13.214], [1.495, 9.878, 13.227], [0.047, 8.445, 13.639], [2.426, 5.982, 14.062], [-0.914, 6.838, 14.1], [-0.907, 4.994, 14.787], [-0.698, 1.414, 14.903], [-4.708, 5.146, 15.002], [1.404, 3.404, 15.098], [-2.511, 7.331, 15.069], [-1.512, 10.156, 15.146], [0.328, 9.104, 15.405], [1.075, 5.416, 15.409], [3.647, 6.164, 15.492], [1.333, 1.391, 15.613], [-2.727, 3.288, 15.736], [1.144, 8.975, 17.131], [-2.683, 5.298, 17.254], [3.404, 6.987, 17.22], [1.19, 5.285, 17.264], [-0.698, 3.266, 17.266], [3.352, 3.301, 17.356], [-0.873, 7.136, 17.433], [1.308, 1.334, 17.432], [5.464, 5.244, 17.51], [1.282, 3.325, 19.228], [-2.788, 7.165, 19.359], [-0.784, 5.192, 19.367], [-0.722, 1.364, 19.306], [-4.718, 5.156, 19.292], [-2.753, 3.226, 19.256], [3.322, 5.237, 19.288], [-0.716, 9.075, 19.371], [1.27, 7.132, 19.218], [1.293, 5.209, 21.318], [3.31, 3.315, 21.348], [-0.744, 7.152, 21.342], [-0.748, 3.256, 21.34], [1.291, 1.363, 21.332], [-2.777, 5.182, 21.348], [3.321, 7.132, 21.328], [5.353, 5.223, 21.332], [1.316, 9.051, 21.327], [1.278, 3.314, 23.388], [-2.787, 7.206, 23.387], [-0.752, 5.208, 23.273], [-0.696, 1.332, 23.382], [-4.781, 5.201, 23.327], [-2.781, 3.215, 23.378], [3.332, 5.221, 23.401], [-0.705, 9.103, 23.34], [1.286, 7.096, 23.325]]}}, {"contact_face": "(110)", "contact_strains_percent": [4.5, -1.4], "area_angstrom2": 70.6, "formula": "Al25Ga73O113Ti31", "electron_barrier_eV": 0.03, "hole_barrier_eV": 4.15, "interface_energy_J_per_m2": -1.28, "rough_electron_barriers_at_the_semiconductors_upper_and_lower_faces_from_the_field_in_its_middle_eV": [0.09, -0.02], "k_mesh": [4, 4, 1], "largest_force_eV_per_angstrom": 0.097, "relaxation_settled": true, "thickest_mixed_layer_angstrom": 2.9, "contact_atoms": 56, "contact_atoms_over_3.6_angstrom_from_the_semiconductors": 20, "structure_from_the_learned_potential": {"lattice_angstrom": [[6.077, 5.808, 0.0], [-6.077, 5.808, 0.0], [3.626, -1.931, 41.377]], "species": ["Ti", "Ti", "Ti", "Ti", "Ti", "Ti", "Al", "Al", "Al", "Al", "Al", "Al", "Ga", "Ga", "Ga", "Ti", "Ti", "Ti", "Ti", "O", "Ti", "O", "O", "Ga", "Ti", "Ti", "O", "O", "O", "Al", "O", "O", "O", "O", "O", "O", "O", "Ga", "O", "O", "O", "Ga", "Ga", "Ga", "Ga", "Ga", "Ga", "Ga", "O", "O", "O", "O", "O", "O", "O", "O", "Ga", "Ga", "Ga", "Ga", "Ga", "Ga", "Ga", "Ga", "O", "O", "O", "O", "O", "O", "O", "O", "O", "O", "O", "O", "O", "O", "O", "O", "Ga", "Ga", "Ga", "Ga", "Ga", "Ga", "Ga", "Ga", "O", "O", "O", "O", "O", "O", "O", "O", "Ga", "Ga", "Ga", "Ga", "Ga", "Ga", "Ga", "Ga", "O", "O", "O", "O", "O", "O", "O", "O", "O", "O", "O", "O", "O", "O", "O", "O", "Ga", "Ga", "Ga", "Ga", "Ga", "Ga", "Ga", "Ga", "O", "O", "O", "O", "O", "O", "O", "O", "Ga", "Ga", "Ga", "Ga", "Ga", "Ga", "Ga", "Ga", "O", "O", "O", "O", "O", "O", "O", "O", "O", "O", "O", "O", "O", "O", "O", "O", "Ga", "Ga", "Ga", "Ga", "Ga", "Ga", "Ga", "Ga", "O", "O", "O", "O", "O", "O", "O", "O", "Ga", "Ga", "Ga", "Ga", "Ga", "Ga", "Ga", "O", "Ga", "O", "O", "O", "O", "O", "O", "O", "O", "Ga", "O", "O", "O", "Ti", "O", "Ti", "O", "Ti", "O", "Ti", "Ga", "Ga", "Ti", "Ti", "O", "Ga", "Al", "Ga", "O", "Al", "Al", "Al", "Al", "Al", "Ti", "Ti", "Ti", "Ti", "Ti", "Ti", "Al", "Al", "Al", "Al", "Al", "Al", "Ti", "Ti", "Ti", "Ti", "Ti", "Ti", "Al", "Al", "Al", "Al", "Al", "Al"], "cartesian_positions_angstrom": [[0.516, 5.312, -18.122], [2.51, 3.393, -18.118], [-0.469, 0.482, -18.039], [-1.475, 7.238, -17.981], [-4.528, 4.365, -17.962], [-2.474, 2.386, -17.831], [-3.978, 6.859, -16.693], [-1.194, 9.71, -16.706], [2.894, 5.746, -16.669], [-1.992, 4.84, -16.593], [0.096, 2.987, -16.606], [1.043, 7.814, -16.547], [0.696, 10.864, -15.545], [-1.186, 1.086, -15.487], [-1.47, 7.484, -15.419], [0.368, 5.469, -15.336], [2.497, 3.387, -15.309], [2.699, 7.002, -14.151], [-1.219, 3.431, -14.038], [-3.067, 3.065, -13.441], [4.915, 4.877, -13.321], [-0.438, 5.2, -13.35], [2.514, 2.971, -13.33], [-1.603, 6.752, -13.171], [-4.45, 4.402, -13.146], [1.392, 4.569, -13.01], [-3.362, 6.02, -13.032], [3.102, 5.622, -12.934], [0.046, 9.139, -12.896], [1.398, 1.494, -12.864], [0.121, 2.827, -12.771], [-5.863, 5.908, -12.645], [-1.503, 7.328, -11.269], [-1.565, 10.018, -11.094], [1.541, 7.452, -11.06], [-4.426, 4.232, -11.041], [1.609, 1.682, -11.009], [0.034, 8.702, -10.963], [1.502, 4.292, -10.962], [-1.587, 4.193, -10.96], [-1.576, 1.637, -10.951], [-0.132, 2.932, -10.793], [3.04, 3.005, -10.765], [-3.022, 2.861, -10.716], [4.556, 5.828, -10.075], [-1.526, 5.794, -10.06], [-4.529, 5.832, -10.044], [1.526, 5.925, -9.993], [0.012, 0.028, -9.076], [-0.022, 5.9, -9.036], [-3.022, 5.922, -9.028], [3.056, 5.83, -9.018], [-0.018, 8.71, -9.02], [3.058, 2.898, -8.912], [0.005, 2.895, -8.905], [-3.058, 2.9, -8.844], [-1.486, 8.737, -7.868], [1.465, 8.739, -7.862], [1.524, 2.932, -7.846], [-1.516, 2.928, -7.826], [-0.0, 11.571, -7.053], [-3.039, 5.757, -7.046], [3.046, 5.748, -7.044], [-0.003, 5.763, -7.04], [-4.571, 4.559, -7.05], [1.519, 4.556, -7.037], [4.575, 4.543, -7.033], [-1.517, 4.56, -7.028], [1.499, 7.15, -6.92], [-4.555, 7.149, -6.916], [-1.51, 7.16, -6.912], [4.567, 7.138, -6.908], [-3.039, 5.957, -5.085], [0.004, 0.151, -5.08], [-0.0, 5.958, -5.077], [3.036, 5.958, -5.085], [-3.038, 8.578, -4.931], [0.0, 2.77, -4.931], [0.0, 8.578, -4.931], [3.038, 8.578, -4.931], [-1.519, 7.369, -4.864], [1.519, 1.561, -4.864], [1.519, 7.369, -4.864], [-1.519, 1.561, -4.864], [-3.038, 4.38, -4.054], [0.0, 10.188, -4.054], [0.0, 4.38, -4.054], [3.038, 4.38, -4.054], [-1.519, 4.423, -3.02], [-4.557, 4.423, -3.02], [1.519, 4.423, -3.02], [4.557, 4.423, -3.02], [-1.519, 7.234, -2.931], [-4.557, 7.234, -2.931], [1.519, 7.234, -2.931], [4.557, 7.234, -2.931], [0.0, 7.276, -1.897], [-3.038, 7.276, -1.897], [3.038, 7.276, -1.897], [0.0, 1.469, -1.897], [-1.519, 4.288, -1.087], [1.519, 10.096, -1.087], [1.519, 4.288, -1.087], [-1.519, 10.096, -1.087], [0.0, 3.079, -1.02], [-3.038, 3.079, -1.02], [3.038, 3.079, -1.02], [0.0, 8.886, -1.02], [0.0, 5.69, -0.913], [-3.038, 5.69, -0.913], [3.038, 5.69, -0.913], [0.0, 11.498, -0.913], [-1.519, 4.504, 0.913], [-4.557, 4.504, 0.913], [1.519, 4.504, 0.913], [4.557, 4.504, 0.913], [-1.519, 7.116, 1.02], [-4.557, 7.116, 1.02], [1.519, 7.116, 1.02], [4.557, 7.116, 1.02], [0.0, 5.907, 1.087], [-3.038, 5.907, 1.087], [3.038, 5.907, 1.087], [0.0, 0.099, 1.087], [-1.519, 2.918, 1.897], [1.519, 8.726, 1.897], [1.519, 2.918, 1.897], [-1.519, 8.726, 1.897], [0.0, 2.961, 2.931], [-3.038, 2.961, 2.931], [3.038, 2.961, 2.931], [0.0, 8.769, 2.931], [0.0, 5.772, 3.02], [-3.038, 5.772, 3.02], [3.038, 5.772, 3.02], [0.0, 11.58, 3.02], [1.519, 5.814, 4.054], [-1.519, 5.814, 4.054], [4.557, 5.814, 4.054], [-4.557, 5.814, 4.054], [0.0, 2.826, 4.864], [3.038, 8.634, 4.864], [-3.038, 8.634, 4.864], [0.0, 8.634, 4.864], [1.519, 1.616, 4.931], [-1.519, 1.616, 4.931], [-1.519, 7.424, 4.931], [1.519, 7.424, 4.931], [1.516, 4.233, 5.074], [-1.516, 4.234, 5.069], [-1.516, 10.043, 5.082], [1.517, 10.046, 5.082], [-3.052, 3.051, 6.902], [-0.009, 8.864, 6.913], [3.057, 3.044, 6.915], [0.008, 3.039, 6.938], [3.063, 5.65, 6.993], [-3.063, 5.664, 7.021], [0.003, 5.631, 7.034], [-0.008, 11.467, 7.03], [-1.541, 4.453, 7.002], [1.547, 4.443, 7.021], [-4.576, 4.455, 7.059], [4.565, 4.442, 7.076], [-0.012, 7.27, 7.828], [3.07, 7.266, 7.831], [-3.039, 7.274, 7.878], [-0.008, 1.451, 7.899], [1.524, 7.237, 8.86], [-1.508, 7.277, 8.933], [-1.575, 4.341, 8.938], [4.54, 7.271, 8.959], [1.53, 1.499, 8.963], [1.612, 4.346, 8.99], [1.459, 10.159, 9.059], [-1.508, 10.175, 9.109], [0.002, 4.302, 9.799], [-3.064, 4.357, 10.002], [3.056, 4.479, 10.116], [-0.001, 10.161, 10.182], [1.568, 7.358, 10.72], [-1.446, 7.208, 10.832], [1.484, 1.556, 10.85], [-0.007, 2.833, 10.92], [-1.536, 1.591, 10.907], [3.024, 8.584, 10.961], [-2.988, 5.973, 10.965], [0.036, 8.446, 11.008], [-0.007, 5.765, 11.01], [-0.092, 0.21, 11.09], [-2.959, 8.685, 11.137], [2.885, 6.017, 11.209], [-4.666, 4.588, 12.582], [0.095, 4.794, 12.663], [-4.467, 7.199, 12.774], [-1.578, 7.123, 12.888], [4.573, 7.277, 12.948], [-3.172, 5.571, 13.031], [4.517, 4.682, 13.048], [-2.436, 8.903, 13.119], [-1.682, 4.434, 13.214], [0.0, 0.099, 13.297], [1.019, 6.238, 13.578], [3.078, 6.094, 13.648], [1.145, 3.056, 13.822], [1.706, 9.075, 14.154], [-0.257, 7.374, 14.393], [-1.634, 2.768, 14.432], [-2.062, 8.346, 15.031], [-4.114, 5.547, 15.46], [2.799, 3.927, 15.625], [0.522, 1.882, 15.842], [-0.733, 6.28, 15.929], [4.683, 5.852, 16.219], [2.638, 7.652, 16.354], [-2.384, 7.072, 16.385], [0.468, 9.581, 16.454], [-0.058, 4.592, 16.459], [0.154, 7.17, 17.658], [-2.969, 4.313, 17.692], [-1.063, 2.375, 17.823], [2.27, 5.326, 17.84], [-4.979, 6.198, 17.897], [-1.786, 9.272, 17.959], [2.62, 7.735, 19.178], [-0.384, 4.806, 19.138], [0.664, 9.639, 19.218], [-2.408, 6.769, 19.148], [4.692, 5.821, 19.258], [1.628, 2.883, 19.159], [-2.916, 4.343, 20.517], [0.104, 7.235, 20.528], [-4.939, 6.29, 20.655], [-1.916, 9.189, 20.614], [-0.885, 2.408, 20.597], [2.145, 5.298, 20.601], [2.645, 7.734, 21.951], [-0.391, 4.822, 21.95], [0.638, 9.687, 21.981], [-2.438, 6.743, 21.962], [4.689, 5.828, 22.042], [1.61, 2.882, 22.011]]}, "structure_relaxed_in_r2scan": {"lattice_angstrom": [[6.077, 5.808, 0.0], [-6.077, 5.808, 0.0], [3.616, -1.909, 41.327]], "species": ["Ti", "Ti", "Ti", "Ti", "Ti", "Ti", "Al", "Al", "Al", "Al", "Al", "Al", "Ga", "Ga", "Ga", "Ti", "Ti", "Ti", "Ti", "O", "Ti", "O", "O", "Ga", "Ti", "Ti", "O", "O", "O", "Al", "O", "O", "O", "O", "O", "O", "O", "Ga", "O", "O", "O", "Ga", "Ga", "Ga", "Ga", "Ga", "Ga", "Ga", "O", "O", "O", "O", "O", "O", "O", "O", "Ga", "Ga", "Ga", "Ga", "Ga", "Ga", "Ga", "Ga", "O", "O", "O", "O", "O", "O", "O", "O", "O", "O", "O", "O", "O", "O", "O", "O", "Ga", "Ga", "Ga", "Ga", "Ga", "Ga", "Ga", "Ga", "O", "O", "O", "O", "O", "O", "O", "O", "Ga", "Ga", "Ga", "Ga", "Ga", "Ga", "Ga", "Ga", "O", "O", "O", "O", "O", "O", "O", "O", "O", "O", "O", "O", "O", "O", "O", "O", "Ga", "Ga", "Ga", "Ga", "Ga", "Ga", "Ga", "Ga", "O", "O", "O", "O", "O", "O", "O", "O", "Ga", "Ga", "Ga", "Ga", "Ga", "Ga", "Ga", "Ga", "O", "O", "O", "O", "O", "O", "O", "O", "O", "O", "O", "O", "O", "O", "O", "O", "Ga", "Ga", "Ga", "Ga", "Ga", "Ga", "Ga", "Ga", "O", "O", "O", "O", "O", "O", "O", "O", "Ga", "Ga", "Ga", "Ga", "Ga", "Ga", "Ga", "O", "Ga", "O", "O", "O", "O", "O", "O", "O", "O", "Ga", "O", "O", "O", "Ti", "O", "Ti", "O", "Ti", "O", "Ti", "Ga", "Ga", "Ti", "Ti", "O", "Ga", "Al", "Ga", "O", "Al", "Al", "Al", "Al", "Al", "Ti", "Ti", "Ti", "Ti", "Ti", "Ti", "Al", "Al", "Al", "Al", "Al", "Al", "Ti", "Ti", "Ti", "Ti", "Ti", "Ti", "Al", "Al", "Al", "Al", "Al", "Al"], "cartesian_positions_angstrom": [[0.531, 5.304, -18.095], [2.553, 3.379, -18.091], [-0.407, 0.455, -18.037], [-1.451, 7.214, -17.938], [-4.45, 4.364, -17.918], [-2.422, 2.377, -17.835], [-3.928, 6.865, -16.646], [-1.197, 9.72, -16.648], [2.89, 5.741, -16.634], [-1.95, 4.814, -16.564], [0.14, 2.971, -16.565], [1.059, 7.824, -16.524], [0.692, 10.903, -15.563], [-1.219, 1.113, -15.502], [-1.429, 7.521, -15.382], [0.382, 5.483, -15.297], [2.515, 3.408, -15.258], [2.673, 7.022, -14.148], [-1.198, 3.401, -14.038], [-3.048, 3.049, -13.365], [4.897, 4.908, -13.385], [-0.413, 5.175, -13.335], [2.552, 2.973, -13.21], [-1.606, 6.72, -13.171], [-4.457, 4.417, -13.208], [1.426, 4.601, -12.989], [-3.361, 6.013, -12.971], [3.11, 5.66, -12.923], [0.034, 9.178, -12.897], [1.407, 1.498, -12.823], [0.122, 2.817, -12.731], [-5.847, 5.914, -12.646], [-1.502, 7.339, -11.223], [-1.572, 10.017, -11.026], [1.523, 7.452, -11.022], [-4.451, 4.219, -11.004], [1.594, 1.671, -10.958], [0.024, 8.728, -10.996], [1.493, 4.287, -10.917], [-1.584, 4.199, -10.888], [-1.584, 1.647, -10.883], [-0.132, 2.936, -10.797], [3.04, 2.994, -10.791], [-3.034, 2.879, -10.74], [4.549, 5.823, -10.064], [-1.533, 5.821, -10.043], [-4.542, 5.818, -10.048], [1.517, 5.923, -9.981], [0.007, 0.028, -9.037], [-0.026, 5.895, -8.994], [-3.038, 5.907, -8.996], [3.046, 5.838, -8.983], [-0.019, 8.711, -8.991], [3.053, 2.899, -8.9], [0.001, 2.9, -8.878], [-3.069, 2.902, -8.833], [-1.494, 8.738, -7.875], [1.46, 8.74, -7.863], [1.526, 2.933, -7.853], [-1.527, 2.93, -7.838], [-0.004, 11.565, -7.06], [-3.045, 5.749, -7.049], [3.042, 5.742, -7.044], [-0.007, 5.752, -7.04], [-4.577, 4.546, -6.994], [1.517, 4.544, -6.985], [4.567, 4.536, -6.991], [-1.524, 4.548, -6.978], [1.497, 7.152, -6.881], [-4.558, 7.151, -6.882], [-1.517, 7.16, -6.878], [4.562, 7.142, -6.876], [-3.041, 5.965, -5.049], [-0.0, 0.159, -5.045], [-0.003, 5.966, -5.041], [3.036, 5.965, -5.05], [-3.038, 8.578, -4.931], [0.0, 2.77, -4.931], [0.0, 8.578, -4.931], [3.038, 8.578, -4.931], [-1.519, 7.369, -4.864], [1.519, 1.561, -4.864], [1.519, 7.369, -4.864], [-1.519, 1.561, -4.864], [-3.038, 4.38, -4.054], [0.0, 10.188, -4.054], [0.0, 4.38, -4.054], [3.038, 4.38, -4.054], [-1.519, 4.423, -3.02], [-4.557, 4.423, -3.02], [1.519, 4.423, -3.02], [4.557, 4.423, -3.02], [-1.519, 7.234, -2.931], [-4.557, 7.234, -2.931], [1.519, 7.234, -2.931], [4.557, 7.234, -2.931], [0.0, 7.276, -1.897], [-3.038, 7.276, -1.897], [3.038, 7.276, -1.897], [0.0, 1.469, -1.897], [-1.519, 4.288, -1.087], [1.519, 10.096, -1.087], [1.519, 4.288, -1.087], [-1.519, 10.096, -1.087], [0.0, 3.079, -1.02], [-3.038, 3.079, -1.02], [3.038, 3.079, -1.02], [0.0, 8.886, -1.02], [0.0, 5.69, -0.913], [-3.038, 5.69, -0.913], [3.038, 5.69, -0.913], [0.0, 11.498, -0.913], [-1.519, 4.504, 0.913], [-4.557, 4.504, 0.913], [1.519, 4.504, 0.913], [4.557, 4.504, 0.913], [-1.519, 7.116, 1.02], [-4.557, 7.116, 1.02], [1.519, 7.116, 1.02], [4.557, 7.116, 1.02], [0.0, 5.907, 1.087], [-3.038, 5.907, 1.087], [3.038, 5.907, 1.087], [0.0, 0.099, 1.087], [-1.519, 2.918, 1.897], [1.519, 8.726, 1.897], [1.519, 2.918, 1.897], [-1.519, 8.726, 1.897], [0.0, 2.961, 2.931], [-3.038, 2.961, 2.931], [3.038, 2.961, 2.931], [0.0, 8.769, 2.931], [0.0, 5.772, 3.02], [-3.038, 5.772, 3.02], [3.038, 5.772, 3.02], [0.0, 11.58, 3.02], [1.519, 5.814, 4.054], [-1.519, 5.814, 4.054], [4.557, 5.814, 4.054], [-4.557, 5.814, 4.054], [0.0, 2.826, 4.864], [3.038, 8.634, 4.864], [-3.038, 8.634, 4.864], [0.0, 8.634, 4.864], [1.519, 1.616, 4.931], [-1.519, 1.616, 4.931], [-1.519, 7.424, 4.931], [1.519, 7.424, 4.931], [1.514, 4.224, 5.039], [-1.52, 4.225, 5.035], [-1.519, 10.033, 5.043], [1.512, 10.037, 5.045], [-3.057, 3.049, 6.862], [-0.017, 8.857, 6.877], [3.049, 3.034, 6.878], [0.003, 3.033, 6.892], [3.051, 5.648, 6.939], [-3.066, 5.664, 6.962], [-0.006, 5.64, 6.969], [-0.013, 11.469, 6.985], [-1.544, 4.452, 7.005], [1.536, 4.443, 7.025], [-4.581, 4.455, 7.06], [4.558, 4.442, 7.082], [-0.034, 7.262, 7.828], [3.05, 7.256, 7.818], [-3.039, 7.26, 7.869], [-0.019, 1.446, 7.897], [1.507, 7.241, 8.82], [-1.522, 7.263, 8.914], [-1.579, 4.347, 8.917], [4.522, 7.264, 8.905], [1.528, 1.485, 8.92], [1.591, 4.334, 8.96], [1.459, 10.159, 9.016], [-1.516, 10.152, 9.055], [-0.009, 4.297, 9.821], [-3.073, 4.347, 10.0], [3.051, 4.43, 10.102], [-0.008, 10.146, 10.157], [1.536, 7.31, 10.706], [-1.482, 7.217, 10.875], [1.472, 1.531, 10.833], [-0.031, 2.774, 10.825], [-1.572, 1.547, 10.907], [2.991, 8.558, 10.901], [-3.002, 5.963, 10.929], [0.021, 8.437, 10.941], [0.006, 5.789, 10.973], [-0.117, 0.192, 11.007], [-2.944, 8.66, 11.12], [2.904, 6.013, 11.085], [-4.709, 4.584, 12.567], [0.169, 4.836, 12.694], [-4.537, 7.147, 12.718], [-1.586, 7.112, 12.907], [4.565, 7.291, 12.916], [-3.155, 5.529, 13.046], [4.482, 4.774, 13.046], [-2.34, 8.906, 13.229], [-1.626, 4.441, 13.138], [-0.005, 0.101, 13.259], [1.063, 6.341, 13.472], [3.071, 6.108, 13.758], [1.22, 3.03, 13.771], [1.747, 9.156, 14.178], [-0.188, 7.453, 14.422], [-1.649, 2.813, 14.37], [-2.083, 8.336, 15.096], [-4.129, 5.588, 15.455], [2.751, 3.924, 15.659], [0.431, 1.856, 15.756], [-0.672, 6.25, 15.929], [4.649, 5.852, 16.259], [2.64, 7.682, 16.342], [-2.316, 7.011, 16.39], [0.498, 9.597, 16.474], [-0.003, 4.583, 16.457], [0.219, 7.191, 17.623], [-2.978, 4.313, 17.699], [-1.081, 2.383, 17.801], [2.316, 5.376, 17.816], [-4.959, 6.26, 17.865], [-1.751, 9.29, 17.941], [2.65, 7.749, 19.183], [-0.355, 4.809, 19.12], [0.68, 9.672, 19.208], [-2.389, 6.79, 19.129], [4.728, 5.838, 19.255], [1.656, 2.912, 19.123], [-2.893, 4.35, 20.51], [0.136, 7.248, 20.512], [-4.901, 6.307, 20.628], [-1.87, 9.205, 20.606], [-0.86, 2.416, 20.597], [2.179, 5.311, 20.616], [2.68, 7.741, 21.957], [-0.361, 4.836, 21.926], [0.67, 9.704, 21.962], [-2.405, 6.748, 21.935], [4.718, 5.847, 22.032], [1.644, 2.896, 21.977]]}}, {"contact_face": "(110)", "contact_strains_percent": [3.3, -0.3], "area_angstrom2": 70.6, "formula": "Al24Ga70O109Ti34", "electron_barrier_eV": 0.02, "hole_barrier_eV": 4.17, "interface_energy_J_per_m2": -1.29, "rough_electron_barriers_at_the_semiconductors_upper_and_lower_faces_from_the_field_in_its_middle_eV": [-0.1, 0.13], "k_mesh": [6, 2, 1], "largest_force_eV_per_angstrom": 0.085, "relaxation_settled": true, "thickest_mixed_layer_angstrom": 2.4, "contact_atoms": 58, "contact_atoms_over_3.6_angstrom_from_the_semiconductors": 26, "structure_from_the_learned_potential": {"lattice_angstrom": [[0.0, 5.808, 0.0], [-12.153, 0.0, 0.0], [3.539, 0.135, 40.321]], "species": ["Ti", "Ti", "Ti", "Ti", "Ti", "Ti", "Al", "Al", "Al", "Al", "Al", "Al", "Ga", "Ti", "Ti", "Ti", "Ti", "O", "Ga", "Ga", "Ti", "Ti", "Ti", "O", "O", "O", "O", "Ga", "Ti", "O", "O", "O", "O", "O", "O", "O", "O", "O", "O", "Ga", "Ga", "O", "Ga", "Ga", "Ga", "Ga", "Ga", "Ga", "O", "O", "O", "O", "O", "O", "O", "O", "Ga", "Ga", "Ga", "Ga", "Ga", "Ga", "Ga", "Ga", "O", "O", "O", "O", "O", "O", "O", "O", "O", "O", "O", "O", "O", "O", "O", "O", "Ga", "Ga", "Ga", "Ga", "Ga", "Ga", "Ga", "Ga", "O", "O", "O", "O", "O", "O", "O", "O", "Ga", "Ga", "Ga", "Ga", "Ga", "Ga", "Ga", "Ga", "O", "O", "O", "O", "O", "O", "O", "O", "O", "O", "O", "O", "O", "O", "O", "O", "Ga", "Ga", "Ga", "Ga", "Ga", "Ga", "Ga", "Ga", "O", "O", "O", "O", "O", "O", "O", "O", "Ga", "Ga", "Ga", "Ga", "Ga", "Ga", "Ga", "Ga", "O", "O", "O", "O", "O", "O", "O", "O", "O", "O", "O", "O", "O", "O", "O", "O", "Ga", "Ga", "Ga", "Ga", "Ga", "Ga", "Ga", "Ga", "O", "O", "O", "O", "O", "O", "O", "O", "Ga", "Ga", "Ga", "Ga", "Ga", "Ga", "Ga", "Ga", "O", "O", "O", "O", "O", "O", "O", "O", "O", "O", "O", "Ga", "Ti", "Ti", "Ti", "Ti", "O", "O", "Ti", "Ti", "Ti", "Ti", "Ga", "Al", "Al", "Al", "Al", "Al", "Al", "Ti", "Ti", "Ti", "Ti", "Ti", "Ti", "Al", "Al", "Al", "Al", "Al", "Al", "Ti", "Ti", "Ti", "Ti", "Ti", "Ti", "Al", "Al", "Al", "Al", "Al", "Al"], "cartesian_positions_angstrom": [[-6.053, 5.73, -17.978], [-6.061, 2.824, -17.966], [-2.056, 2.811, -17.855], [-10.174, 5.746, -17.796], [-1.968, 5.748, -17.833], [-10.071, 2.86, -17.747], [-8.034, 1.431, -16.538], [-7.996, 4.284, -16.443], [-4.035, 4.321, -16.474], [-4.054, 1.318, -16.458], [0.002, 1.459, -16.374], [-0.008, 4.312, -16.212], [-5.874, 2.892, -15.325], [-6.092, 0.009, -15.229], [-9.748, -0.014, -15.033], [-2.238, 2.816, -15.076], [-9.734, 2.908, -14.83], [-1.185, 4.376, -14.752], [-11.85, 1.482, -13.798], [-8.444, 1.034, -13.089], [-4.545, 4.336, -13.382], [-4.535, 1.433, -13.327], [-7.389, 4.281, -13.283], [-3.016, 2.98, -13.173], [-5.96, 5.779, -13.18], [-3.167, -0.012, -13.086], [-8.852, 2.931, -13.007], [-10.922, 4.608, -13.003], [-1.707, 4.658, -12.96], [-5.93, 2.947, -12.767], [-0.065, 3.084, -12.726], [-0.254, 0.043, -12.66], [-10.527, 4.343, -11.096], [-7.573, 4.238, -11.098], [-4.517, 1.549, -11.095], [-4.497, 4.196, -11.055], [-10.588, 1.671, -10.979], [-7.664, 1.539, -11.118], [-1.641, 4.257, -10.98], [-9.123, 2.95, -10.857], [-0.042, 2.757, -10.836], [-1.596, 1.648, -10.864], [-6.057, 2.854, -10.854], [-3.056, 2.858, -10.732], [-7.583, -0.008, -10.043], [-4.534, 5.775, -10.065], [-10.607, 0.08, -10.025], [-1.538, 0.037, -9.975], [-6.058, 0.034, -9.052], [-12.134, 0.043, -9.029], [-9.087, 0.039, -9.012], [-3.069, 0.039, -8.98], [-9.099, 2.934, -8.95], [-12.148, 2.952, -8.943], [-6.082, 2.875, -8.962], [-3.072, 2.915, -8.853], [-7.596, 2.925, -7.87], [-10.624, 2.936, -7.878], [-1.512, 2.926, -7.85], [-4.594, 2.923, -7.822], [-6.08, 5.756, -7.042], [-12.145, 5.752, -7.044], [-9.108, 5.748, -7.042], [-3.047, 5.737, -7.031], [-7.584, 4.539, -7.03], [-1.512, 4.548, -7.02], [-10.626, 4.544, -7.021], [-4.583, 4.539, -6.99], [-10.626, 1.347, -6.928], [-7.592, 1.342, -6.92], [-1.507, 1.336, -6.913], [-4.579, 1.332, -6.895], [-3.036, 0.151, -5.077], [0.008, 0.152, -5.079], [-9.113, 0.152, -5.082], [-6.087, 0.153, -5.07], [-3.038, 2.77, -4.931], [0.0, 2.77, -4.931], [-9.115, 2.77, -4.931], [-6.076, 2.77, -4.931], [-1.519, 1.561, -4.864], [-10.634, 1.561, -4.864], [-7.596, 1.561, -4.864], [-4.557, 1.561, -4.864], [-3.038, 4.38, -4.054], [0.0, 4.38, -4.054], [-9.115, 4.38, -4.054], [-6.076, 4.38, -4.054], [-1.519, 4.423, -3.02], [-10.634, 4.423, -3.02], [-7.596, 4.423, -3.02], [-4.557, 4.423, -3.02], [-1.519, 1.426, -2.931], [-10.634, 1.426, -2.931], [-7.596, 1.426, -2.931], [-4.557, 1.426, -2.931], [0.0, 1.469, -1.897], [-9.115, 1.469, -1.897], [-6.076, 1.469, -1.897], [-3.038, 1.469, -1.897], [-1.519, 4.288, -1.087], [-10.634, 4.288, -1.087], [-7.596, 4.288, -1.087], [-4.557, 4.288, -1.087], [0.0, 3.079, -1.02], [-9.115, 3.079, -1.02], [-6.076, 3.079, -1.02], [-3.038, 3.079, -1.02], [0.0, 5.69, -0.913], [-9.115, 5.69, -0.913], [-6.076, 5.69, -0.913], [-3.038, 5.69, -0.913], [-1.519, 4.504, 0.913], [-10.634, 4.504, 0.913], [-7.596, 4.504, 0.913], [-4.557, 4.504, 0.913], [-1.519, 1.308, 1.02], [-10.634, 1.308, 1.02], [-7.596, 1.308, 1.02], [-4.557, 1.308, 1.02], [0.0, 0.099, 1.087], [-9.115, 0.099, 1.087], [-6.076, 0.099, 1.087], [-3.038, 0.099, 1.087], [-1.519, 2.918, 1.897], [-10.634, 2.918, 1.897], [-7.596, 2.918, 1.897], [-4.557, 2.918, 1.897], [0.0, 2.961, 2.931], [-9.115, 2.961, 2.931], [-6.076, 2.961, 2.931], [-3.038, 2.961, 2.931], [0.0, 5.772, 3.02], [-9.115, 5.772, 3.02], [-6.076, 5.772, 3.02], [-3.038, 5.772, 3.02], [-10.634, 0.006, 4.054], [-7.596, 0.006, 4.054], [-4.557, 0.006, 4.054], [-1.519, 0.006, 4.054], [0.0, 2.826, 4.864], [-9.115, 2.826, 4.864], [-6.076, 2.826, 4.864], [-3.038, 2.826, 4.864], [-10.634, 1.616, 4.931], [-7.596, 1.616, 4.931], [-4.557, 1.616, 4.931], [-1.519, 1.616, 4.931], [-10.633, 4.239, 5.083], [-7.608, 4.239, 5.085], [-4.557, 4.237, 5.077], [-1.506, 4.239, 5.084], [-3.036, 3.046, 6.896], [-6.079, 3.046, 6.896], [-9.126, 3.038, 6.921], [-12.142, 3.038, 6.921], [-3.044, 5.646, 7.032], [-6.071, 5.646, 7.033], [-9.117, 5.646, 7.072], [0.001, 5.646, 7.071], [-10.635, 4.439, 7.04], [-7.59, 4.442, 7.043], [-1.526, 4.442, 7.043], [-4.558, 4.435, 7.049], [-3.034, 1.464, 7.846], [-6.08, 1.464, 7.846], [-12.133, 1.465, 7.896], [-9.134, 1.465, 7.895], [-1.523, 1.504, 8.924], [-7.591, 1.504, 8.924], [-4.557, 1.537, 8.904], [-10.634, 1.479, 9.017], [-7.555, 4.298, 9.017], [-1.558, 4.297, 9.017], [-10.634, 4.308, 9.023], [-4.557, 4.284, 9.035], [-0.021, 4.337, 9.982], [-9.094, 4.337, 9.981], [-6.061, 4.352, 10.073], [-3.052, 4.348, 10.072], [-1.57, 1.429, 10.815], [-7.546, 1.43, 10.815], [-4.555, 1.439, 10.8], [-10.631, 1.465, 10.941], [-3.065, 0.192, 10.918], [-6.048, 0.196, 10.919], [-0.073, 0.098, 10.987], [-9.039, 0.098, 10.987], [-0.073, 2.791, 11.029], [-9.042, 2.792, 11.029], [-6.049, 2.789, 11.178], [-3.066, 2.786, 11.176], [-10.634, 4.329, 12.775], [-1.426, 1.469, 12.843], [-7.695, 1.471, 12.841], [-4.558, 4.975, 13.04], [-12.062, 5.747, 13.055], [-9.207, 5.752, 13.058], [-12.11, 2.978, 13.127], [-9.158, 2.978, 13.135], [-1.41, 4.386, 13.099], [-7.707, 4.386, 13.103], [-2.812, 3.016, 13.361], [-6.296, 3.023, 13.345], [-2.433, 0.078, 14.044], [-6.687, 0.08, 14.04], [-10.634, 1.421, 14.638], [-4.563, 1.511, 15.2], [-4.564, 4.399, 15.47], [-0.675, 1.516, 15.619], [-8.438, 1.516, 15.622], [-8.572, 4.464, 15.635], [-0.535, 4.46, 15.634], [-6.516, 2.963, 16.762], [-2.609, 2.962, 16.756], [-10.616, 2.988, 16.816], [-10.617, 5.869, 16.952], [-6.545, 5.868, 16.901], [-2.579, 5.868, 16.898], [-8.573, 1.537, 18.283], [-4.578, 1.534, 18.229], [-0.512, 1.531, 18.264], [-8.575, 4.404, 18.296], [-4.576, 4.399, 18.26], [-0.512, 4.408, 18.274], [-10.6, 5.864, 19.713], [-6.584, 5.866, 19.707], [-2.551, 5.868, 19.654], [-10.612, 2.966, 19.658], [-6.573, 2.969, 19.673], [-2.554, 2.962, 19.606], [-8.584, 1.546, 21.103], [-4.586, 1.526, 21.045], [-0.487, 1.514, 21.033], [-8.592, 4.396, 21.14], [-4.579, 4.413, 21.065], [-0.487, 4.411, 21.04]]}, "structure_relaxed_in_r2scan": {"lattice_angstrom": [[0.0, 5.808, 0.0], [-12.153, 0.0, 0.0], [3.596, 0.109, 40.302]], "species": ["Ti", "Ti", "Ti", "Ti", "Ti", "Ti", "Al", "Al", "Al", "Al", "Al", "Al", "Ga", "Ti", "Ti", "Ti", "Ti", "O", "Ga", "Ga", "Ti", "Ti", "Ti", "O", "O", "O", "O", "Ga", "Ti", "O", "O", "O", "O", "O", "O", "O", "O", "O", "O", "Ga", "Ga", "O", "Ga", "Ga", "Ga", "Ga", "Ga", "Ga", "O", "O", "O", "O", "O", "O", "O", "O", "Ga", "Ga", "Ga", "Ga", "Ga", "Ga", "Ga", "Ga", "O", "O", "O", "O", "O", "O", "O", "O", "O", "O", "O", "O", "O", "O", "O", "O", "Ga", "Ga", "Ga", "Ga", "Ga", "Ga", "Ga", "Ga", "O", "O", "O", "O", "O", "O", "O", "O", "Ga", "Ga", "Ga", "Ga", "Ga", "Ga", "Ga", "Ga", "O", "O", "O", "O", "O", "O", "O", "O", "O", "O", "O", "O", "O", "O", "O", "O", "Ga", "Ga", "Ga", "Ga", "Ga", "Ga", "Ga", "Ga", "O", "O", "O", "O", "O", "O", "O", "O", "Ga", "Ga", "Ga", "Ga", "Ga", "Ga", "Ga", "Ga", "O", "O", "O", "O", "O", "O", "O", "O", "O", "O", "O", "O", "O", "O", "O", "O", "Ga", "Ga", "Ga", "Ga", "Ga", "Ga", "Ga", "Ga", "O", "O", "O", "O", "O", "O", "O", "O", "Ga", "Ga", "Ga", "Ga", "Ga", "Ga", "Ga", "Ga", "O", "O", "O", "O", "O", "O", "O", "O", "O", "O", "O", "Ga", "Ti", "Ti", "Ti", "Ti", "O", "O", "Ti", "Ti", "Ti", "Ti", "Ga", "Al", "Al", "Al", "Al", "Al", "Al", "Ti", "Ti", "Ti", "Ti", "Ti", "Ti", "Al", "Al", "Al", "Al", "Al", "Al", "Ti", "Ti", "Ti", "Ti", "Ti", "Ti", "Al", "Al", "Al", "Al", "Al", "Al"], "cartesian_positions_angstrom": [[-6.057, 5.742, -17.968], [-6.113, 2.836, -17.967], [-2.156, 2.821, -17.809], [-10.267, 5.741, -17.802], [-2.073, 5.758, -17.836], [-10.107, 2.855, -17.742], [-8.091, 1.411, -16.561], [-8.059, 4.305, -16.488], [-4.113, 4.301, -16.426], [-4.14, 1.366, -16.397], [-0.04, 1.456, -16.369], [-0.088, 4.288, -16.242], [-6.046, 2.898, -15.317], [-6.158, 0.01, -15.216], [-9.86, -0.056, -15.106], [-2.249, 2.784, -15.033], [-9.736, 2.908, -14.845], [-1.137, 4.353, -14.712], [-11.877, 1.461, -13.76], [-8.496, 1.028, -13.344], [-4.561, 4.328, -13.415], [-4.529, 1.461, -13.347], [-7.427, 4.282, -13.303], [-3.008, 3.009, -13.089], [-5.934, 5.782, -13.199], [-3.184, -0.019, -13.094], [-8.842, 2.888, -12.924], [-10.942, 4.586, -13.0], [-1.726, 4.634, -12.967], [-5.913, 2.958, -12.75], [-0.074, 3.062, -12.694], [-0.243, 0.024, -12.602], [-10.541, 4.301, -11.054], [-7.552, 4.258, -11.047], [-4.504, 1.563, -11.031], [-4.499, 4.2, -10.985], [-10.581, 1.666, -10.893], [-7.581, 1.618, -10.913], [-1.633, 4.258, -10.927], [-9.078, 2.906, -10.883], [-0.014, 2.777, -10.821], [-1.578, 1.67, -10.794], [-6.059, 2.866, -10.833], [-3.048, 2.874, -10.738], [-7.568, 0.008, -10.027], [-4.523, 5.789, -10.036], [-10.596, 0.049, -10.024], [-1.518, 0.04, -9.975], [-6.042, 0.02, -8.992], [-12.121, 0.034, -8.988], [-9.083, 0.024, -8.975], [-3.047, 0.038, -8.94], [-9.097, 2.952, -8.914], [-12.14, 2.957, -8.898], [-6.054, 2.904, -8.895], [-3.061, 2.921, -8.821], [-7.589, 2.93, -7.873], [-10.611, 2.94, -7.872], [-1.505, 2.934, -7.846], [-4.574, 2.937, -7.801], [-6.072, 5.748, -7.044], [-12.135, 5.745, -7.044], [-9.101, 5.739, -7.046], [-3.034, 5.736, -7.027], [-7.579, 4.53, -6.963], [-1.503, 4.54, -6.954], [-10.62, 4.535, -6.956], [-4.563, 4.539, -6.915], [-10.624, 1.349, -6.884], [-7.588, 1.343, -6.881], [-1.503, 1.341, -6.872], [-4.566, 1.336, -6.852], [-3.029, 0.163, -5.032], [0.01, 0.163, -5.035], [-9.111, 0.161, -5.04], [-6.083, 0.164, -5.028], [-3.038, 2.77, -4.931], [0.0, 2.77, -4.931], [-9.115, 2.77, -4.931], [-6.076, 2.77, -4.931], [-1.519, 1.561, -4.864], [-10.634, 1.561, -4.864], [-7.596, 1.561, -4.864], [-4.557, 1.561, -4.864], [-3.038, 4.38, -4.054], [0.0, 4.38, -4.054], [-9.115, 4.38, -4.054], [-6.076, 4.38, -4.054], [-1.519, 4.423, -3.02], [-10.634, 4.423, -3.02], [-7.596, 4.423, -3.02], [-4.557, 4.423, -3.02], [-1.519, 1.426, -2.931], [-10.634, 1.426, -2.931], [-7.596, 1.426, -2.931], [-4.557, 1.426, -2.931], [0.0, 1.469, -1.897], [-9.115, 1.469, -1.897], [-6.076, 1.469, -1.897], [-3.038, 1.469, -1.897], [-1.519, 4.288, -1.087], [-10.634, 4.288, -1.087], [-7.596, 4.288, -1.087], [-4.557, 4.288, -1.087], [0.0, 3.079, -1.02], [-9.115, 3.079, -1.02], [-6.076, 3.079, -1.02], [-3.038, 3.079, -1.02], [0.0, 5.69, -0.913], [-9.115, 5.69, -0.913], [-6.076, 5.69, -0.913], [-3.038, 5.69, -0.913], [-1.519, 4.504, 0.913], [-10.634, 4.504, 0.913], [-7.596, 4.504, 0.913], [-4.557, 4.504, 0.913], [-1.519, 1.308, 1.02], [-10.634, 1.308, 1.02], [-7.596, 1.308, 1.02], [-4.557, 1.308, 1.02], [0.0, 0.099, 1.087], [-9.115, 0.099, 1.087], [-6.076, 0.099, 1.087], [-3.038, 0.099, 1.087], [-1.519, 2.918, 1.897], [-10.634, 2.918, 1.897], [-7.596, 2.918, 1.897], [-4.557, 2.918, 1.897], [0.0, 2.961, 2.931], [-9.115, 2.961, 2.931], [-6.076, 2.961, 2.931], [-3.038, 2.961, 2.931], [0.0, 5.772, 3.02], [-9.115, 5.772, 3.02], [-6.076, 5.772, 3.02], [-3.038, 5.772, 3.02], [-10.634, 0.006, 4.054], [-7.596, 0.006, 4.054], [-4.557, 0.006, 4.054], [-1.519, 0.006, 4.054], [0.0, 2.826, 4.864], [-9.115, 2.826, 4.864], [-6.076, 2.826, 4.864], [-3.038, 2.826, 4.864], [-10.634, 1.616, 4.931], [-7.596, 1.616, 4.931], [-4.557, 1.616, 4.931], [-1.519, 1.616, 4.931], [-10.634, 4.231, 5.047], [-7.616, 4.23, 5.044], [-4.558, 4.227, 5.034], [-1.5, 4.23, 5.044], [-3.03, 3.049, 6.848], [-6.086, 3.049, 6.848], [-9.132, 3.034, 6.891], [-12.137, 3.033, 6.892], [-3.038, 5.651, 6.953], [-6.078, 5.652, 6.953], [-9.125, 5.659, 7.018], [0.008, 5.659, 7.019], [-10.635, 4.44, 7.051], [-7.597, 4.447, 7.044], [-1.519, 4.447, 7.045], [-4.558, 4.442, 7.042], [-3.02, 1.456, 7.815], [-6.097, 1.456, 7.815], [-12.123, 1.46, 7.916], [-9.147, 1.461, 7.914], [-1.526, 1.508, 8.886], [-7.592, 1.509, 8.885], [-4.558, 1.544, 8.812], [-10.634, 1.478, 9.022], [-7.559, 4.304, 8.972], [-1.558, 4.303, 8.973], [-10.636, 4.316, 9.001], [-4.558, 4.294, 8.974], [-0.029, 4.332, 9.99], [-9.089, 4.332, 9.988], [-6.057, 4.351, 10.043], [-3.06, 4.347, 10.045], [-1.58, 1.427, 10.818], [-7.54, 1.428, 10.815], [-4.558, 1.449, 10.709], [-10.636, 1.473, 11.029], [-3.088, 0.214, 10.801], [-6.032, 0.218, 10.798], [-0.115, 0.093, 10.961], [-9.002, 0.092, 10.961], [-0.096, 2.793, 11.013], [-9.02, 2.795, 11.012], [-6.028, 2.778, 11.085], [-3.092, 2.774, 11.085], [-10.635, 4.328, 12.754], [-1.505, 1.476, 12.8], [-7.614, 1.479, 12.8], [-4.555, 4.97, 13.051], [-12.062, 5.76, 13.07], [-9.207, 5.762, 13.073], [-12.111, 2.971, 13.182], [-9.162, 2.975, 13.18], [-1.439, 4.381, 13.034], [-7.677, 4.384, 13.047], [-2.837, 3.076, 13.332], [-6.276, 3.078, 13.312], [-2.393, 0.078, 14.056], [-6.711, 0.084, 14.048], [-10.629, 1.418, 14.661], [-4.566, 1.516, 15.227], [-4.569, 4.386, 15.435], [-0.641, 1.456, 15.633], [-8.46, 1.46, 15.638], [-8.624, 4.459, 15.615], [-0.47, 4.461, 15.611], [-6.551, 2.95, 16.718], [-2.573, 2.946, 16.687], [-10.607, 2.956, 16.858], [-10.611, 5.868, 16.986], [-6.55, 5.841, 16.905], [-2.575, 5.841, 16.898], [-8.573, 1.522, 18.306], [-4.572, 1.532, 18.212], [-0.508, 1.519, 18.28], [-8.586, 4.391, 18.297], [-4.573, 4.377, 18.241], [-0.5, 4.392, 18.266], [-10.609, 5.864, 19.723], [-6.575, 5.856, 19.694], [-2.553, 5.855, 19.632], [-10.612, 2.958, 19.667], [-6.572, 2.961, 19.653], [-2.548, 2.957, 19.578], [-8.592, 1.541, 21.115], [-4.572, 1.514, 21.016], [-0.499, 1.509, 21.034], [-8.602, 4.378, 21.128], [-4.572, 4.399, 21.039], [-0.493, 4.39, 21.033]]}}], "notes_on_the_results": {"notes": ["in cells 1, 2, 3 and 4 one or more of the contact's atoms have at least four O neighbours, as in their oxide, which the mixed layer's thickness can miss; the barrier is that of this reacted interface", "in cell 1 the two interfaces together hold much more O than the semiconductor's formula gives, as the search could add and remove atoms; a real contact with less O to draw on could have another barrier", "at electron barriers under 0.31 eV the Fermi level is inside r²SCAN's own conduction band, whose electrons may hold the barrier up", "in all of its cells the two crystals have mixed, so the interface isn't abrupt: the barrier there is that of the mixed layer found, and not of the contact's own crystal and face, and the interface energy includes the heat of that reaction, as far as this thin cell and short search let it go", "the search could add or remove atoms at the chemical potentials given, as if from a reservoir, and the interface energy includes what that gained; had the two crystals been their only source, with pure elements left over, the same cells would give −0.27 J/m², or less if those elements reacted in turn", "the valence edge is the highest level on the k-mesh, without spin–orbit coupling, so the gap and the hole barrier may be a little over this method's converged values"]}, "run_times": ["structure search with the learned potential PET-MAD, 7 runs (181 to 252 atoms): 747 to 1,214 s each on 16 vCPUs (AMD EPYC).", "r²SCAN relaxation, 4 runs (185 to 251 atoms): 265 to 514 s each on 16 vCPUs (AMD EPYC).", "r²SCAN single point (185 atoms): 1,284 s on 16 vCPUs (AMD EPYC).", "r²SCAN single point, 2 runs (242 to 251 atoms): 189 to 229 s each on 60 vCPUs (AMD EPYC).", "r²SCAN single point (237 atoms): 335 s on 16 vCPUs (AMD EPYC)."]}